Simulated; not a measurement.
{"formula": "Fe2WO6", "space_group": "Pbcn", "property": "electric field gradients and quadrupole couplings", "method": {"name": "r²SCAN+U (U = 2.5 eV on Fe and 3 eV on W)", "program": "dft", "known_error": "In our tests on 74 crystals, none a known magnet or with a U, 83 quadrupole couplings lay typically 10% from the measured ones, but small ones can be far off, and in four salts with nearly degenerate d orbitals Fe's Mössbauer splittings were mostly 1.6 to 3 times too large."}, "notes": ["The gradients are for atoms at rest. Vzz is the tensor's principal value of largest size. A coupling is the size of eQVzz/h, for the isotope's tabulated quadrupole moment Q (Stone, IAEA, INDC(NDS)-0833, 2021). A site's number counts its element's sites in the structure's order.", "Spin–orbit coupling is left out, which can move the gradients at and beside W. In our tests it moved some heavy elements' by next to nothing, and Bi's in Bi₂Se₃ by over half.", "We haven't compared a gradient at W with measurement, so the known error doesn't cover it.", "The gradients are those of the magnetic state, whose order, uneven filling of the orbitals or slight distortion can give a site a gradient or an asymmetry that the structure's symmetry forbids. Where it makes a site's atoms differ, the largest is given. An NQR line leaves out the hyperfine field of that order, which would split it.", "The remaining notes are on the crystal's structure and ground state.", "In our tests on oxides, the gap in r²SCAN with a U missed measured ones by 0.5 eV on average, and was about as often too wide as too narrow.", "r²SCAN+U can choose the wrong magnetic order, or give one to a crystal that really has none."], "caution": "Some of these results are doubtful; see the notes after them.", "values": {"sites": {"Fe1": {"Vzz_1e21_V_per_m2": -3.41, "asymmetry": 0.25}, "Fe2": {"Vzz_1e21_V_per_m2": 2.72, "asymmetry": 0.92}, "W": {"Vzz_1e21_V_per_m2": 10.2, "asymmetry": 0.12}, "O1": {"Vzz_1e21_V_per_m2": -4.96, "asymmetry": 0.47, "Vzz_axis": "at 82° to its shortest bond (to Fe)", "isotope": "17O", "quadrupole_coupling_size_MHz": 3.07, "highest_NQR_line_MHz": 0.885}, "O2": {"Vzz_1e21_V_per_m2": 3.83, "asymmetry": 0.79, "Vzz_axis": "towards a neighbouring Fe", "isotope": "17O", "quadrupole_coupling_size_MHz": 2.37, "highest_NQR_line_MHz": 0.65}, "O3": {"Vzz_1e21_V_per_m2": -3.65, "asymmetry": 0.26, "Vzz_axis": "at 88° to its shortest bond (to W)", "isotope": "17O", "quadrupole_coupling_size_MHz": 2.26, "highest_NQR_line_MHz": 0.67}}}, "structure": {"cell": {"a": 4.576, "b": 16.739, "c": 4.977}, "sites": [["Fe", "4c", 0, 0.0554, 0.25], ["Fe", "4c", 0, 0.7247, 0.25], ["W", "4c", 0, 0.3858, 0.25], ["O", "8d", 0.2237, 0.2975, 0.0829], ["O", "8d", 0.2269, 0.3739, 0.5689], ["O", "8d", 0.2379, 0.0412, 0.5952]], "relaxed_in": "r²SCAN+U (U = 2.5 eV on Fe and 3 eV on W)", "starting_structure": "a measured one from the Crystallography Open Database"}, "ground_state": {"method": "r²SCAN+U", "program": "dft", "energy_above_hull_meV_per_atom": 10, "magnetic_order": "antiferromagnetic"}, "notes_on_the_results": {"notes": ["By Löwdin's projections, O1's p orbital along the axis of Vzz holds 1.76 electrons, and the two across it 1.67 each on average; O2's p orbital along the axis of Vzz holds 1.63 electrons, and the two across it 1.71 each on average; O3's p orbital along the axis of Vzz holds 1.71 electrons, and the two across it 1.66 each on average. These counts move charge from anions to cations, so they compare only between sites with like neighbours, and to about 0.03 electron. In our tests an imbalance of under 0.2 electron followed the gradient poorly.", "Where the asymmetry is near 1, Vzz's sign and axis say little."]}, "run_times": {"this_property": ["r²SCAN+U single point with electric field gradients (36 atoms, 112 k-points, spin-polarised): 50 s on 16 vCPUs (AMD EPYC).", "r²SCAN+U single point (36 atoms, 112 k-points, spin-polarised): 76 s on 16 vCPUs (AMD EPYC).", "Together these used 34 vCPU-minutes."]}}